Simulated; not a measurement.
{"series": "Ions by the loss of F from GeF₃₋ₙClₙ, in the gas", "what_changes": "the number of F ligands that Cl replaces, n", "about": "These values are gathered from the members' own records, and the series may have further members that aren't given here. A pair of members is compared in the methods that have both. The methods disagree on it if two put it in opposite orders, each by more than any stated margin, and it's otherwise too close to tell if one is within that margin. Signs are counted likewise. A percentage is null where the mean size is within the margin. Agreement between methods doesn't show that they're right.", "quantities": [{"quantity": "the threshold at 0 K of dissociative attachment, with the electron on what is lost, in eV", "methods_and_checks": ["A threshold is the least energy that an electron has to bring for the parts at rest, with no barrier or resonance calculated, and a negative one means that the step gives out energy. Single points in PySCF, in a triple-zeta basis with diffuse functions (quadruple zeta for CCSD(T)), on ωB97X-D3(BJ) structures, with a shared spin–orbit shift and, unless the value is vertical, zero-point energy. A member may never have been made. Each ion has the lowest form that any start reached. Other isomers weren't searched for, and may lie lower. Thresholds of attachment aren't checked against measurements."], "members": [{"member": "e⁻ + GeF3 → GeF2 + F⁻", "ωB97M-V": -0.57, "PBE0-D3(BJ)": -0.37, "r²SCAN-D4": -0.23, "B2GP-PLYP-D3(BJ)": -0.5, "CCSD(T)": -0.48}, {"member": "e⁻ + GeF2Cl → GeFCl + F⁻", "ωB97M-V": -0.37, "PBE0-D3(BJ)": -0.2, "r²SCAN-D4": -0.06, "B2GP-PLYP-D3(BJ)": -0.32, "CCSD(T)": -0.3}, {"member": "e⁻ + GeFCl2 → GeCl2 + F⁻", "ωB97M-V": -0.23, "PBE0-D3(BJ)": -0.08, "r²SCAN-D4": 0.05, "B2GP-PLYP-D3(BJ)": -0.2, "CCSD(T)": -0.17}], "agreement": {"margin": 0.05, "all methods": {"on_each_member's_sign": {"agree": 2, "disagree": 0, "too_close_to_tell": 1}, "on_each_pair's_order": {"agree": 3, "disagree": 0}}, "PBE0-D3(BJ) against ωB97M-V": {"on_each_member's_sign": {"agree": 3, "disagree": 0}, "on_each_pair's_order": {"agree": 3, "disagree": 0}, "mean_difference": 0.173, "mean_absolute_difference_as_percent_of_the_mean_size": 44.4, "mean_absolute_difference_in_changes_between_members_as_percent_of_their_mean_size": 14.7}, "r²SCAN-D4 against ωB97M-V": {"on_each_member's_sign": {"agree": 2, "disagree": 0, "too_close_to_tell": 1}, "on_each_pair's_order": {"agree": 3, "disagree": 0}, "mean_difference": 0.31, "mean_absolute_difference_as_percent_of_the_mean_size": 79.5, "mean_absolute_difference_in_changes_between_members_as_percent_of_their_mean_size": 17.6}, "B2GP-PLYP-D3(BJ) against ωB97M-V": {"on_each_member's_sign": {"agree": 3, "disagree": 0}, "on_each_pair's_order": {"agree": 3, "disagree": 0}, "mean_difference": 0.05, "mean_absolute_difference_as_percent_of_the_mean_size": 12.8, "mean_absolute_difference_in_changes_between_members_as_percent_of_their_mean_size": 11.8}, "CCSD(T) against ωB97M-V": {"on_each_member's_sign": {"agree": 3, "disagree": 0}, "on_each_pair's_order": {"agree": 3, "disagree": 0}, "mean_difference": 0.0733, "mean_absolute_difference_as_percent_of_the_mean_size": 18.8, "mean_absolute_difference_in_changes_between_members_as_percent_of_their_mean_size": 8.8}}}, {"quantity": "the threshold at 0 K of dissociative ionisation, in eV", "methods_and_checks": ["A threshold is the least energy that an electron has to bring for the parts at rest, with no barrier or resonance calculated, and a negative one means that the step gives out energy. Single points in PySCF, in a triple-zeta basis with diffuse functions (quadruple zeta for CCSD(T)), on ωB97X-D3(BJ) structures, with a shared spin–orbit shift and, unless the value is vertical, zero-point energy. A member may never have been made. Each ion has the lowest form that any start reached. Other isomers weren't searched for, and may lie lower. The check that follows covers only the members that are marked as within it. On 16 measured thresholds of dissociative ionisation (of halomethanes, three hydrides and three carbonyls), ωB97M-V is off by a mean of 0.25 eV (2.1%), which passes the limit of 3% that was set beforehand, as do its trends."], "members": [{"member": "e⁻ + GeF3 → GeF2⁺ + F + 2 e⁻", "ωB97M-V": 14.31, "PBE0-D3(BJ)": 14.27, "r²SCAN-D4": 14.42, "B2GP-PLYP-D3(BJ)": 14.36, "CCSD(T)": 14.46}, {"member": "e⁻ + GeF2Cl → GeFCl⁺ + F + 2 e⁻", "ωB97M-V": 13.69, "PBE0-D3(BJ)": 13.64, "r²SCAN-D4": 13.81, "B2GP-PLYP-D3(BJ)": 13.72, "CCSD(T)": 13.81}, {"member": "e⁻ + GeFCl2 → GeCl2⁺ + F + 2 e⁻", "ωB97M-V": 13.24, "PBE0-D3(BJ)": 13.17, "r²SCAN-D4": 13.33, "B2GP-PLYP-D3(BJ)": 13.24, "CCSD(T)": 13.33}], "agreement": {"margin": 0.05, "all methods": {"on_each_member's_sign": {"agree": 3, "disagree": 0}, "on_each_pair's_order": {"agree": 3, "disagree": 0}}, "PBE0-D3(BJ) against ωB97M-V": {"on_each_member's_sign": {"agree": 3, "disagree": 0}, "on_each_pair's_order": {"agree": 3, "disagree": 0}, "mean_difference": -0.0533, "mean_absolute_difference_as_percent_of_the_mean_size": 0.4, "mean_absolute_difference_in_changes_between_members_as_percent_of_their_mean_size": 2.8}, "r²SCAN-D4 against ωB97M-V": {"on_each_member's_sign": {"agree": 3, "disagree": 0}, "on_each_pair's_order": {"agree": 3, "disagree": 0}, "mean_difference": 0.107, "mean_absolute_difference_as_percent_of_the_mean_size": 0.8, "mean_absolute_difference_in_changes_between_members_as_percent_of_their_mean_size": 2.8}, "B2GP-PLYP-D3(BJ) against ωB97M-V": {"on_each_member's_sign": {"agree": 3, "disagree": 0}, "on_each_pair's_order": {"agree": 3, "disagree": 0}, "mean_difference": 0.0267, "mean_absolute_difference_as_percent_of_the_mean_size": 0.2, "mean_absolute_difference_in_changes_between_members_as_percent_of_their_mean_size": 4.7}, "CCSD(T) against ωB97M-V": {"on_each_member's_sign": {"agree": 3, "disagree": 0}, "on_each_pair's_order": {"agree": 3, "disagree": 0}, "mean_difference": 0.12, "mean_absolute_difference_as_percent_of_the_mean_size": 0.9, "mean_absolute_difference_in_changes_between_members_as_percent_of_their_mean_size": 5.6}}}, {"quantity": "the threshold at 0 K of dissociative attachment, with the electron on what remains, in eV", "methods_and_checks": ["A threshold is the least energy that an electron has to bring for the parts at rest, with no barrier or resonance calculated, and a negative one means that the step gives out energy. Single points in PySCF, in a triple-zeta basis with diffuse functions (quadruple zeta for CCSD(T)), on ωB97X-D3(BJ) structures, with a shared spin–orbit shift and, unless the value is vertical, zero-point energy. A member may never have been made. Each ion has the lowest form that any start reached. Other isomers weren't searched for, and may lie lower. Thresholds of attachment aren't checked against measurements."], "members": [{"member": "e⁻ + GeF3 → GeF2⁻ + F", "ωB97M-V": 2.06, "PBE0-D3(BJ)": 2.02, "r²SCAN-D4": 2.19, "B2GP-PLYP-D3(BJ)": 2.13, "CCSD(T)": 2.16}, {"member": "e⁻ + GeF2Cl → GeFCl⁻ + F", "ωB97M-V": 1.88, "PBE0-D3(BJ)": 1.85, "r²SCAN-D4": 2.01, "B2GP-PLYP-D3(BJ)": 1.94, "CCSD(T)": 1.95}, {"member": "e⁻ + GeFCl2 → GeCl2⁻ + F", "ωB97M-V": 1.69, "PBE0-D3(BJ)": 1.66, "r²SCAN-D4": 1.82, "B2GP-PLYP-D3(BJ)": 1.73, "CCSD(T)": 1.74}], "agreement": {"margin": 0.05, "all methods": {"on_each_member's_sign": {"agree": 3, "disagree": 0}, "on_each_pair's_order": {"agree": 3, "disagree": 0}}, "PBE0-D3(BJ) against ωB97M-V": {"on_each_member's_sign": {"agree": 3, "disagree": 0}, "on_each_pair's_order": {"agree": 3, "disagree": 0}, "mean_difference": -0.0333, "mean_absolute_difference_as_percent_of_the_mean_size": 1.8, "mean_absolute_difference_in_changes_between_members_as_percent_of_their_mean_size": 2.7}, "r²SCAN-D4 against ωB97M-V": {"on_each_member's_sign": {"agree": 3, "disagree": 0}, "on_each_pair's_order": {"agree": 3, "disagree": 0}, "mean_difference": 0.13, "mean_absolute_difference_as_percent_of_the_mean_size": 6.9, "mean_absolute_difference_in_changes_between_members_as_percent_of_their_mean_size": 0.0}, "B2GP-PLYP-D3(BJ) against ωB97M-V": {"on_each_member's_sign": {"agree": 3, "disagree": 0}, "on_each_pair's_order": {"agree": 3, "disagree": 0}, "mean_difference": 0.0567, "mean_absolute_difference_as_percent_of_the_mean_size": 3.0, "mean_absolute_difference_in_changes_between_members_as_percent_of_their_mean_size": 8.1}, "CCSD(T) against ωB97M-V": {"on_each_member's_sign": {"agree": 3, "disagree": 0}, "on_each_pair's_order": {"agree": 3, "disagree": 0}, "mean_difference": 0.0733, "mean_absolute_difference_as_percent_of_the_mean_size": 3.9, "mean_absolute_difference_in_changes_between_members_as_percent_of_their_mean_size": 13.5}}}]}